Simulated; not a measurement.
{"formula": "ZrCoNi", "space_group": "Imma", "property": "plasma frequency and Fermi velocity", "method": {"name": "r²SCAN", "program": "The DFT code and BoltzTraP2 26.3.1", "known_error": "In our tests on 28 metals, its plasma frequencies missed the measured ones by 13% in the median and were mostly too high, most of all in the magnets Fe and FeSn, at 1.7 and 2.6 times the measured."}, "notes": ["BoltzTraP2 interpolated the bands from 2573 irreducible k-points. The sums over the Fermi surface are at 300 K, without spin–orbit coupling. The plasma frequency is Drude's, unscreened. All electrons are taken to have one mean free path λ, which isn't calculated. Correlations that make electrons heavier are left out.", "These are the figures of the magnetic order that is given, and can change much with that order.", "The remaining notes are on the crystal's structure and ground state.", "r²SCAN puts the magnetic metals Cr, Fe and Co too low in energy beside many of their compounds, so one that has been made can seem unstable, most of all where that element is among its competing phases.", "r²SCAN can give a metal moments that are too large, or that the real one lacks, and can choose the wrong order."], "caution": "The crystal's structure or ground state is in some doubt; see the notes after the results.", "values": {"plasma_frequency_eV": 2.3, "rms_fermi_velocity_1e5_m_per_s": 1.81, "resistivity_times_mean_free_path_1e-16_ohm_m2": 18.1, "lowest_plasma_frequency_eV": 2.18, "highest_plasma_frequency_eV": 2.42, "resistivity_times_mean_free_path_along_best_axis_1e-16_ohm_m2": 16.4, "resistivity_times_mean_free_path_along_worst_axis_1e-16_ohm_m2": 19.2}, "structure": {"cell": {"a": 4.911, "b": 4.805, "c": 7.03}, "sites": [["Zr", "4e", 0, 0.25, 0.6282], ["Co", "4a", 0, 0, 0], ["Ni", "4c", 0.25, 0.25, 0.25]], "relaxed_in": "r²SCAN", "starting_structure": "a calculated one from the Materials Project"}, "ground_state": {"method": "r²SCAN", "program": "dft", "energy_above_hull_meV_per_atom": 61, "magnetic_order": "antiferromagnetic"}, "notes_on_the_results": {"notes": ["The plasma frequency is 2.42 eV along c, 2.29 along b and 2.18 along a, with a root mean square of 2.30. On their own k-mesh, these sums have 0.85 states per eV and atom at the Fermi level.", "The resistivity times λ is 16.4 × 10⁻¹⁶ Ω m² along c, 19.1 along b and 19.2 along a, with a harmonic mean of 18.1.", "The remaining notes are on the crystal's structure and ground state.", "In its magnetic order, a distortion strains the crystal by up to 0.2% and shifts atoms by up to 0.02 Å, which is averaged out in the structure that is given."]}, "run_times": {"this_property": ["r²SCAN single point with band energies, 15 runs (12 atoms, 576 k-points, spin-polarised): from 41 s (bands at 141 k-points) to 65 s (bands at 320 k-points) on 16 vCPUs (AMD EPYC), summing to 14 min.", "BoltzTraP2, band interpolation and Boltzmann transport, 4 runs (12 atoms, 22 bands): from 6 s (141 irreducible k-points) to 55 s (2,573 irreducible k-points) on 4 vCPUs (Intel Xeon), summing to 79 s.", "Together these used 3.9 vCPU-hours."]}}